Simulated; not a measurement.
{"formula": "YMn5Al7", "space_group": "Cm", "property": "magnetic moments under pressure", "method": {"name": "r²SCAN, from cells of slightly less and more volume with the shape and atoms relaxed, at 0 K", "program": "dft", "known_error": "In our tests of r²SCAN on three strongly magnetic metals, the net moment's fall with pressure was within 12% of the measured one in two of them, but three times too small in YFe₂, and in 29 crystals whose d ln m/d ln V was 1 or more, another meta-GGA found no magnetic order in half, and typically differed by a factor of two in the rest."}, "notes": ["r²SCAN can give V, Cr or Mn moments that are too large, or that the real metal lacks, and may then make it far too soft. In one test, on ten metals in which a third or more of the atoms were of those elements and had at least 1 μB, three bulk moduli were 24 to 43% below the measured ones, and the rest within 18%.", "The remaining notes are on the crystal's structure and ground state.", "A non-collinear magnetic order, of which none was calculated, may be lower.", "r²SCAN can give a metal moments that are too large, or that the real one lacks, and can choose the wrong order.", "r²SCAN's large moments on Mn made several metals' volumes over 5% too large in our tests."], "structure": {"cell": {"a": 10.245, "b": 8.85, "c": 5.179, "beta": 120.2}, "sites": [["Y", "2a", 0, 0, 0], ["Mn", "2a", 0.2275, 0, 0.7201], ["Mn", "4b", 0.246, 0.2467, 0.5033], ["Mn", "4b", 0.2505, 0.2553, 0.0024], ["Al", "2a", 0.3363, 0, 0.3089], ["Al", "2a", 0.6498, 0, 0.6535], ["Al", "2a", 0.7701, 0, 0.2767], ["Al", "4b", 0.4963, 0.1542, 0.003], ["Al", "4b", 0.498, 0.2814, 0.5115]], "relaxed_in": "r²SCAN", "starting_structure": "a guess, made by putting other elements into a structure that a learned potential had relaxed, and scaling its cell"}, "values": {"log_moment_slope_with_log_volume": 1.27, "hydrostatic_bulk_modulus_GPa": 87.4}, "ground_state": {"method": "r²SCAN", "program": "dft", "energy_above_hull_meV_per_atom": 60, "magnetic_order": "antiferromagnetic"}, "notes_on_the_results": {"notes": ["With 2% less and more volume (steps of 0.02 in ln V), and the shape and atoms relaxed, in the same magnetic order, the pressure changes by +1.83 and −1.67 GPa, which is a bulk modulus of 87.4 GPa. Each 1% of volume changes a by 0.32%, b by 0.32% and c by 0.39%, and the angles too.", "The integral of the spin density's size, which is 1.35 μB per atom, changes by −2.58% when squeezed and by +2.49% when stretched, so d ln m/d ln V is 1.27.", "The remaining notes are on the crystal's structure and ground state.", "The crystal's relaxation began in space group Imm2 with 13 atoms in the primitive cell, and didn't keep that symmetry."]}, "run_times": {"this_property": ["r²SCAN relaxation in a fixed cell, 7 runs (26 atoms, 243 k-points, spin-polarised): from 87 s (3 steps) to 6.7 min (5 steps) on 16 vCPUs (Intel Xeon), summing to 24 min."]}}